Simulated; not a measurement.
{"formula": "TbCrO3", "space_group": "Pnma", "property": "lattice thermal conductivity", "of": {"temperature_K": 300}, "method": {"name": "the phonons' Boltzmann equation with three-phonon, four-phonon and isotope scattering but none by spins, and wave-like tunnelling between branches, on forces from r²SCAN+U", "program": "Our DFT code, phono3py 4.13 and FourPhonon 1.3, with our own scripts for the force constants", "known_error": "In our test of r²SCAN near 300 K on 44 crystals that are bonded in three dimensions, it lay typically 13% above single crystals' measured values and 50% above polycrystals', and one in ten was off by a factor of 2. None of those was a metal or a magnet, or held hydrogen."}, "notes": ["The crystal is taken as perfectly ordered, and any mixing of its elements on one kind of site, as in a solid solution, would usually lower the conductivity, and greatly if their masses differ widely.", "The conductivity is a mean over directions, for the perfect lattice as it is at 0 K, whether or not that survives to this temperature.", "The force constants were fitted to the forces in 70 randomly displaced supercells, with Born charges found by perturbation theory in our DFT code with PBEsol+U, on the crystal as relaxed in that, with a U of 2.8 eV on Cr.", "The forces are those of the antiferromagnetic state that was calculated, at 0 K. Heat that the spins carry is left out, and so is their scattering of phonons. That scattering would lower the lattice's part, above all where the spins are disordered. In our test at 300 K, MnF₂, MnO and MnTe, and NiO and Fe₂O₃ with a U, came out at 0.7 to 1.4 times their measured conductivities, but Cr₂O₃ at 3.4 times.", "The strongest bonds set the cubic forces' share, which says little of a loosely held atom.", "The carriers' medians are weighted by the heat that each mode carries, and that of the free path needn't be the product of the other two. These medians follow whichever modes still carry the heat, so more scattering can raise them.", "Branches are counted from the lowest at each wavevector.", "The phonons' mesh has 315 wavevectors, and a listed mode's share of the heat is that of all its equivalent wavevectors together. The modes nearest Γ also stand for the longer waves that the mesh misses, so their shares, and those of the lowest frequencies, depend on the mesh.", "Tunnelling between branches is in the conductivity, and is left out of the shares of the heat and of the medians.", "The 4f levels of Tb, which scatter phonons and hold heat in a real crystal, are left out.", "The heat capacity and the diffusivity too are the vibrations' alone.", "Wavevectors q are in the reciprocal axes of the conventional cell.", "Our tests of these vibrations against measurement had no crystal with a partly filled 4f shell in the core.", "The remaining notes are on the crystal's structure and ground state.", "Tb is calculated as trivalent, with its 4f electrons held in the core, so their moment and levels are left out. Its PAW file is pslibrary's, regenerated with an added f projector that was set by agreement with VASP.", "Tb's filled 4f level can really lie above the anions' bands, and narrow the gap greatly.", "In our tests on oxides, the gap in r²SCAN with a U missed measured ones by 0.5 eV on average, and was about as often too wide as too narrow.", "r²SCAN+U can choose the wrong magnetic order, or give one to a crystal that really has none."], "structure": {"cell": {"a": 5.535, "b": 7.563, "c": 5.259}, "sites": [["Tb", "4c", 0.0659, 0.25, 0.4825], ["Cr", "4a", 0, 0, 0], ["O", "4c", 0.4669, 0.25, 0.6031], ["O", "8d", 0.1996, 0.553, 0.6953]], "relaxed_in": "r²SCAN+U (U = 1 eV on Cr)", "starting_structure": "a calculated one from the Materials Project"}, "values": {"conductivity_W_per_m_K": 9.7, "conductivity_by_axis_W_per_m_K": {"a": 9.9, "b": 9.7, "c": 9.6}, "isotopically_pure_conductivity_W_per_m_K": 9.8, "conductivity_in_100_nm_grains_W_per_m_K": 5.1, "conductivity_by_axis_within_one_100_nm_grain_W_per_m_K": {"a": 5.3, "b": 5.2, "c": 5.0}, "frequency_below_which_heat_is_carried_in_100_nm_grains_cm-1": {"50%": 79, "90%": 295}, "percent_of_heat_by_the_lowest_three_branches_in_100_nm_grains": 64, "lattice_thermal_diffusivity_mm2_per_s": 3.4, "isochoric_heat_capacity_MJ_per_m3_K": 2.87, "heat_carriers": {"median_free_path_nm": 93, "median_speed_km_per_s": 3.2, "median_lifetime_ps": 27, "percent_of_heat_capacity_that_carries_half_the_heat": 0.44}, "frequency_below_which_heat_is_carried_cm-1": {"50%": 65, "90%": 230}, "percent_of_heat_by_frequency_cm-1": {"0 to 50": 30, "50 to 100": 52, "100 to 150": 5, "150 to 200": 1, "200 to 250": 4, "250 to 300": 4, "over 300": 5}, "percent_of_heat_by_branch": {"1": 25, "2": 23, "3": 33, "4": 2, "5": 1, "6": 1, "7 to 60": 16}, "modes_that_carry_the_most_heat": [{"branch": 3, "at": "q = (0, 0, 1/9)", "equivalent_wavevectors": 2, "frequency_cm-1": 45, "speed_km_per_s": 6.1, "lifetime_ps": 97, "percent_of_heat": 6.8}, {"branch": 3, "at": "q = (1/7, 0, 0)", "equivalent_wavevectors": 2, "frequency_cm-1": 54, "speed_km_per_s": 5.8, "lifetime_ps": 60, "percent_of_heat": 5.0}, {"branch": 3, "at": "q = (0, 1/5, 1/9)", "equivalent_wavevectors": 4, "frequency_cm-1": 70, "speed_km_per_s": 5.5, "lifetime_ps": 33, "percent_of_heat": 4.0}, {"branch": 3, "at": "q = (0, 1/5, 0)", "equivalent_wavevectors": 2, "frequency_cm-1": 57, "speed_km_per_s": 5.9, "lifetime_ps": 44, "percent_of_heat": 4.0}, {"branch": 3, "at": "q = (1/7, 1/5, 0)", "equivalent_wavevectors": 4, "frequency_cm-1": 79, "speed_km_per_s": 5.4, "lifetime_ps": 31, "percent_of_heat": 3.8}, {"branch": 3, "at": "q = (1/7, 0, 1/9)", "equivalent_wavevectors": 4, "frequency_cm-1": 73, "speed_km_per_s": 5.8, "lifetime_ps": 26, "percent_of_heat": 3.5}, {"branch": 3, "at": "q = (1/7, 1/5, 1/9)", "equivalent_wavevectors": 8, "frequency_cm-1": 89, "speed_km_per_s": 4.9, "lifetime_ps": 18, "percent_of_heat": 3.2}, {"branch": 1, "at": "q = (1/7, 0, 1/9)", "equivalent_wavevectors": 4, "frequency_cm-1": 35, "speed_km_per_s": 3.0, "lifetime_ps": 72, "percent_of_heat": 2.6}], "heat_capacity_weighted_anharmonic_linewidth_percent_of_frequency": 1.4, "cubic_forces_at_classical_thermal_displacements_percent_of_harmonic": 14, "four_phonon_percent_of_heat_carrying_phonons_scattering": 6, "tunnelling_percent_of_conductivity": 4}, "ground_state": {"method": "r²SCAN+U", "program": "our DFT code", "energy_above_hull_meV_per_atom": 0, "magnetic_order_without_4f_moments": "antiferromagnetic"}, "notes_on_the_results": {"notes": ["The conductivity would be 6% higher without four-phonon scattering, and unchanged in the relaxation-time approximation.", "Our own correction for the longest sound waves, which phono3py's mesh samples poorly, gives 19% of the conductivity.", "The grains' walls are taken to scatter every phonon. The conductivity in grains includes 0.34 W/(m K) of tunnelling, which was calculated again with the walls' scattering added to the modes' widths. The values by axis within one grain include tunnelling.", "Tunnelling isn't calculated again for the mean values without four-phonon scattering and with one isotope of each element, but is held at 0.34 W/(m K).", "By the fitted force constants, the lowest optical mode at Γ is 92 cm⁻¹, moving the atoms mostly along b, with 88% of its kinetic energy on Tb; and the lowest mode of the waves that double the cell, at q = (0, 1/2, 0), is 73 cm⁻¹, moving the atoms mostly along c, with 73% of its kinetic energy on Tb, 14% on O and 13% on Cr. A mode can be low because its atoms are heavy, so these shares needn't show which atom is held most loosely.", "A separate calculation of its harmonic spectrum, by frozen waves, found no imaginary mode at its own wavevectors."]}, "run_times": {"this_property": ["Drawing of randomly displaced supercells: 2 s on 4 vCPUs (AMD EPYC).", "Our DFT code, r²SCAN+U single point, 74 runs (spin-polarised): from 14 s (60 atoms, 6 k-points) to 63 s (100 atoms, 2×2×2 k-mesh) on 16 vCPUs (AMD EPYC), summing to 34 min.", "Our DFT code, PBEsol+U single point (20 atoms, 54 k-points, spin-polarised): 34 s on 4 vCPUs (AMD EPYC).", "Our DFT code, PBEsol+U single point (20 atoms, 200 k-points, spin-polarised): 18 s on 16 vCPUs (AMD EPYC).", "Our DFT code, PBEsol+U relaxation (20 atoms, 54 k-points, spin-polarised, 6 steps): 45 s on 16 vCPUs (AMD EPYC).", "Our DFT code, PBEsol+U single point with band energies, 2 runs (20 atoms, 200 k-points, spin-polarised): 24 s (bands at 51 k-points) and 35 s (bands at 101 k-points) on 16 vCPUs (AMD EPYC).", "Our DFT code, PBEsol+U DFPT permittivity and Born charges with their ground state (20 atoms, 72 k-points, 288-point k-mesh for the field's response in a reduced basis, spin-polarised): 4.3 min on 16 vCPUs (AMD EPYC).", "phono3py and FourPhonon, phonon Boltzmann transport with three-phonon scattering and randomly sampled four-phonon processes, after a fit of force constants to given forces (20 atoms, 315 three-phonon q-points): 5.4 min on 16 vCPUs (AMD EPYC).", "Together these used 12 vCPU-hours."]}}